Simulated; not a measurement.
{"formula": "Cs3CaSn2F9", "space_group": "P-3m1", "property": "band gap", "method": {"name": "HSE06, without phonons or spin–orbit coupling, but for the values that name the coupling", "program": "dft"}, "notes": ["The change that spin–orbit coupling makes to the gap is from HSE06 made self-consistent with it."], "values": {"band_gap_eV": 4.11, "gap_type": "indirect", "valence_top_at": "Γ", "conduction_bottom_at": "A", "least_direct_gap_eV": 4.32, "least_direct_gap_at": "Γ", "band_gap_with_spin_orbit_eV": 3.86, "least_direct_gap_with_spin_orbit_eV": 4.04}, "structure": {"cell": {"a": 6.595, "c": 8.074}, "sites": [["Cs", "1a", 0, 0, 0], ["Cs", "2d", "1/3", "2/3", 0.3345], ["Ca", "1b", 0, 0, 0.5], ["Sn", "2d", "1/3", "2/3", 0.8263], ["F", "3e", 0.5, 0, 0], ["F", "6i", 0.1605, 0.8395, 0.6606]], "relaxed_in": "r²SCAN", "starting_structure": "a calculated one from the Alexandria database"}, "ground_state": {"method": "r²SCAN", "program": "dft", "energy_above_hull_meV_per_atom": 95, "band_gap_eV": 3.43, "band_gap_with_spin_orbit_eV": 3.18, "magnetic_order": "none"}, "notes_on_the_results": {"on_the_method": {"known_error": "In our tests on ten ionic halides to which it gave 4 to 6 eV, HSE06 was 1.1 to 2.6 eV narrower than the measured band gap."}}, "run_times": {"this_property": ["HSE06 single point with band energies (15 atoms, 18 k-points, bands at 1 k-point): 9 s on 16 vCPUs (Intel Xeon).", "HSE06 single point (15 atoms, 18 k-points): 8 s on 16 vCPUs (Intel Xeon).", "HSE06+SOC single point (15 atoms, 18 k-points): 30 s on 16 vCPUs (Intel Xeon).", "Together these used 13 vCPU-minutes."]}}